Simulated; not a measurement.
{"material": "amorphous Sn₅₂In₂₄Mg₂₄ oxide", "family": "amorphous oxide semiconductors", "design": {"base": "Sn", "second": "In", "second_percent": 24, "third": "Mg", "third_percent": 24, "fourth": null, "fourth_percent": 0}, "nominal_atomic_percent": {"In": 9.09, "Mg": 9.09, "O": 62.12, "Sn": 19.7}, "method": "The learned potential PET-MAD-S 1.6 cooled 6 melts of about 100 atoms (starting temperature 3700 to 4100 K) at 82 to 790 K/ps, with its pressure corrected to DFT's, to 45% of their starting temperature, and then to 300 K in a few ps. r²SCAN+rVV10 then relaxed each glass's atoms and volume at 0 K. Springs kept the hot anions from pairing. So fast a quench leaves more disorder than a real glass has, and the composition may really crystallise or unmix. VASP then calculated the cells in r²SCAN+rVV10 at one k-point, without spin. A cell counts as relaxed if no force is over 0.15 eV/Å. A learned potential proposes how the ions follow a strain or a field, and directions in which it slides are pinned. That can leave one cell's modulus a fifth too high. The moduli are Voigt's averages, an upper bound. Neighbours are counted within 1.32 times the cation's usual distance to its three nearest anions, and their means are over the cations. The mean bond length averages each kind of bond's median. The formation energy is from the elements' crystals and molecules, whose runs had their own cutoff and k-meshes, with no correction. The electrons' responses are plain r²SCAN's. ε∞ is from our DFT code, by perturbation theory on a 3×3×3 mesh, with the cells as VASP had relaxed them. The ions' part of κ is VASP's, with Born charges from a finite field at one k-point. The spectrum is VASP's, of independent electrons on a 3×3×3 mesh, with the empty bands raised by HSE06's shift. Tauc's line is fitted where α is 30,000 to 200,000 per cm, and no gap is given where it ends well below the cells' lowest transitions. The index is at 633 nm, from our DFT code's ε∞, with that spectrum's dispersion.", "check_against_measurements": {"summary": "Against measurements on dense films and bulk glasses of oxides and oxynitrides, this method's mean error, and its root-mean-square error in a change, were: density 1% low and 5% (45 cases); Young's modulus 18% low and 21% (29 cases); index 1% high and 3% (34 cases); dielectric constant κ 3% low and 37% (76 cases); Tauc gap 13% low and 23% (31 cases, and 1 with no value). Over amorphous materials of all sorts, they were 1% high and 2% for 50 bond lengths, and 1% high and 13% for 53 coordination numbers. No formation energy or thermal conductivity was compared. Those cases had ε∞ from VASP's finite field at one k-point, so the index and κ with our DFT code's ε∞ haven't been compared with measurements.", "properties": {"density": {"bar": "met", "least_change_taken_as_resolved": "12%"}, "Young's modulus": {"bar": "missed, with an error in a change of 21% (23% among films), against a bar of 11% and 64% for predicting no change", "least_change_taken_as_resolved": "26%"}, "refractive index": {"bar": "missed, with an error in a change of 4.1% among films, against a bar of 3.5% and 19% for predicting no change", "least_change_taken_as_resolved": "7%"}, "dielectric constant κ": {"bar": "missed, with an error in a change of 37% (45% among films), against a bar of 15% and 90% for predicting no change", "least_change_taken_as_resolved": "57%"}, "mean bond length": {"bar": "missed, with an error in a change of 2.7% among films, against a bar of 2% and 22% for predicting no change", "least_change_taken_as_resolved": "4%"}, "mean coordination number": {"bar": "missed, with an error in a change of 13% (15% among films), against a bar of 10% and 69% for predicting no change", "least_change_taken_as_resolved": "17%"}}}, "density_g_per_cm3": {"mean": 6.065, "standard_error": 0.038, "cells": 6}, "youngs_modulus_gpa": {"mean": 121.806, "standard_error": 3.348, "cells": 6}, "refractive_index": {"mean": 2.067, "standard_error": 0.011, "cells": 4}, "static_dielectric_constant": {"mean": 14.912, "standard_error": 0.21, "cells": 4}, "mean_coordination": {"mean": 5.637, "standard_error": 0.046, "cells": 6}, "mean_bond_length_angstrom": {"mean": 2.084, "standard_error": 0.005, "cells": 6}, "formation_energy_ev_per_atom": {"mean": -1.972, "standard_error": 0.006, "cells": 6}, "reuss_lower_bound_on_youngs_modulus_gpa": 110.489, "neighbours": {"In": {"O": {"number": 5.685, "median_distance_angstrom": 2.16}}, "Mg": {"O": {"number": 5.315, "median_distance_angstrom": 2.058}}, "O": {"In": {"number": 0.827, "median_distance_angstrom": 2.16}, "Mg": {"number": 0.774, "median_distance_angstrom": 2.058}, "Sn": {"number": 1.833, "median_distance_angstrom": 2.061}}, "Sn": {"O": {"number": 5.763, "median_distance_angstrom": 2.061}}}, "notes_on_the_results": {"remarks": ["2 of the 6 melts showed Bragg peaks at first, and ended amorphous only when cooled again, faster.", "HSE06's highest filled and lowest empty levels at Γ, which may be a defect's, lie 2.36, 2.54, 2.33, 2.66 eV apart in the cells. It puts the six levels on each side of the gap 1.10 eV further apart, on average, than r²SCAN does.", "No Tauc gap is given, since the fitted line ends below the cells' lowest transitions.", "The cells' own indices are 2.070, 2.054, 2.098, 2.048, and those cells' mean density is 6.068 g/cm³."]}, "run_times": ["r²SCAN response to a field in our DFT code, 4 runs (98 to 103 atoms): 24 to 41 s each on one H100."]}